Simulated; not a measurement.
{"formula": "BaSnF6", "space_group": "R-3", "property": "infrared spectrum", "method": {"name": "r²SCAN, from the harmonic vibrations at Γ and the Born charges", "program": "dft", "known_error": "In our tests of r²SCAN on 200 measured infrared and Raman lines of 41 crystals, half of the frequencies were within 1.6% and nine in ten within 7%, soft ones worst, but no intensity was compared with a measurement."}, "notes": ["By symmetry, the optical modes are 3Ag + 3Eg, seen in Raman spectra alone; and 4Au + 4Eu, seen in infrared spectra alone.", "The lines are at their harmonic, transverse frequencies. Stability away from Γ wasn't calculated. Only some are described one by one, mostly the strongest. Intensities are areas, averaged over directions and for a mole of the formula as it's written. A relative one has the largest as 100, and is null where symmetry forbids the line. Brackets give the direction of the field that is absorbed. Only the main shares of the kinetic energy are given. A line with no motion named may still stretch bonds.", "The values leave out spin–orbit coupling.", "The remaining notes are on the crystal's structure and ground state.", "The gap of a halide in r²SCAN is typically 25 to 35% too narrow, by our tests."], "structure": {"cell": {"a": 7.405, "c": 7.383}, "sites": [["Ba", "3a", 0, 0, 0], ["Sn", "3b", 0, 0, 0.5], ["F", "18f", 0.0668, 0.2346, 0.6656]], "relaxed_in": "r²SCAN", "starting_structure": "a calculated one from the Materials Project"}, "values": {"infrared_active_lines": 8, "strongest_line_cm-1": 531, "its_intensity_km_per_mol": 605, "total_intensity_km_per_mol": 1663, "highest_polar_longitudinal_frequency_cm-1": 602, "lines": [{"frequency_cm-1": 97, "symmetry": "Eu (⊥ c)", "relative_intensity": 31, "raman_active": false, "kinetic_energy": "Ba 62%, F 21%, Sn 17%"}, {"frequency_cm-1": 110, "symmetry": "Au (∥ c)", "relative_intensity": 22, "raman_active": false, "kinetic_energy": "Ba 61%, F 28%"}, {"frequency_cm-1": 191, "symmetry": "Eu (⊥ c)", "relative_intensity": 18, "raman_active": false, "kinetic_energy": "F 86%", "motion": "bends SnF₆ groups"}, {"frequency_cm-1": 218, "symmetry": "Eu (⊥ c)", "relative_intensity": 31, "raman_active": false, "kinetic_energy": "F 81%, Sn 19%", "motion": "bends SnF₆ groups"}, {"frequency_cm-1": 263, "symmetry": "Au (∥ c)", "relative_intensity": 28, "raman_active": false, "kinetic_energy": "F 63%, Sn 35%", "motion": "bends SnF₆ groups"}, {"frequency_cm-1": 531, "symmetry": "Eu (⊥ c)", "relative_intensity": 100, "raman_active": false, "kinetic_energy": "F 81%, Sn 19%", "motion": "stretches Sn–F antisymmetrically"}, {"frequency_cm-1": 551, "symmetry": "Au (∥ c)", "relative_intensity": 44, "raman_active": false, "kinetic_energy": "F 79%, Sn 21%", "motion": "stretches Sn–F antisymmetrically"}, {"frequency_cm-1": 575, "symmetry": "Ag", "relative_intensity": null, "raman_active": true, "kinetic_energy": "F 100%", "motion": "stretches Sn–F symmetrically"}], "all_absorbing_lines_cm-1": [97, 110, 191, 192, 218, 263, 531, 551], "their_relative_intensities": [31, 22, 18, 0, 31, 28, 100, 44]}, "ground_state": {"method": "r²SCAN", "program": "dft", "energy_above_hull_meV_per_atom": 0, "magnetic_order": "none"}, "notes_on_the_results": {"notes": ["The Born charges, as means over directions and each element's atoms, are 2.72 for Ba, 3.74 for Sn and −1.08 for F."]}, "run_times": {"this_property": ["r²SCAN DFPT Γ-point phonons, permittivity and Born charges with their ground state (8 atoms, 81 k-points): 71 s on 16 vCPUs (Intel Xeon)."]}}